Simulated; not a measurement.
{"formula": "CrON", "space_group": "C2/m", "property": "altermagnetism and spin splitting", "method": {"name": "r²SCAN", "program": "dft", "known_error": "Its classing of a given order agreed with a second analysis for all 137 antiferromagnets in our tests, so it is as sure as the calculated order and structure."}, "notes": ["The remaining notes are on the crystal's structure and ground state.", "r²SCAN can choose the wrong magnetic order, or give one to a crystal that really has none."], "caution": "The crystal's structure or ground state is in some doubt; see the notes after the results.", "structure": {"cell": {"a": 6.512, "b": 2.972, "c": 5.245, "beta": 83.37}, "sites": [["Cr", "4i", 0.1798, 0, 0.2602], ["O", "4i", 0.1339, 0, 0.6339], ["N", "4i", 0.0936, 0.5, 0.0391]], "relaxed_in": "r²SCAN", "starting_structure": "a calculated one from the Alexandria database"}, "values": {"is_altermagnet": false, "largest_spin_moment_within_a_sphere_μB": 1.75}, "ground_state": {"method": "r²SCAN", "program": "dft", "energy_above_hull_meV_per_atom": 408, "magnetic_order": "antiferromagnetic"}, "notes_on_the_results": {"notes": ["In the calculated order, spins are opposed in all of the Cr–Cr pairs at 2.97 Å and in half at 3.15 Å. The real crystal's pattern can be another.", "It isn't an altermagnet, since a translation takes one spin's atoms to the other's, which makes the two spins' bands the same at every k-point. None of the orders that were searched is one.", "The remaining notes are on the crystal's structure and ground state.", "Another structure of this formula, one from Alexandria in space group I4/mmm, lies 106 meV per atom below the crystal.", "Without a U, the gap in r²SCAN of a compound with moments on an open d shell can be several times too narrow.", "Another antiferromagnetic order, with about half the gap in r²SCAN, wasn't relaxed, and may lie as low once it is."]}}